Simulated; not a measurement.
{"material": "amorphous Co₇₅B₂₀Ni₅", "nominal_atomic_percent": {"B": 20.0, "Co": 75.0, "Ni": 5.0}, "how_its_cells_were_made": "The learned potential PET-OMat-S 1.0 cooled 4 melts of about 100 atoms (starting temperature 2400 to 2700 K) at 67 to 75 K/ps, with its pressure corrected to DFT's, to 45% of their starting temperature, and then to 300 K in a few ps. VASP, in r²SCAN at one k-point, with collinear spin from a ferromagnetic start, then relaxed each glass's atoms and volume at 0 K. So fast a quench leaves more disorder than a real glass has, and the composition may really crystallise or unmix.", "cell": "Number 3 of 4. One cell's values scatter about the glass's.", "atoms_in_the_cell": {"B": 20, "Co": 74, "Ni": 5}, "structure": {"method": "A learned potential's quench, relaxed in r²SCAN by VASP.", "cubic_cell_side_angstrom": 9.885, "positions_angstrom": {"B": [[8.26, 1.58, 4.41], [3.73, 4.27, 2.15], [5.13, 3.55, 8.54], [1.11, 7.47, 7.91], [5.07, 6.53, 3.96], [6.97, 1.8, 1.83], [4.12, 1.4, 0.52], [8.71, 4.86, 5.09], [3.3, 5.73, 9.17], [7.77, 1.96, 8.91], [6.6, 3.65, 1.33], [0.43, 2.74, 1.89], [1.22, 0.68, 7.21], [7.86, 4.94, 1.36], [1.53, 2.64, 4.82], [4.45, 0.11, 4.43], [4.43, 8.41, 1.38], [9.01, 7.57, 3.24], [1.24, 3.21, 7.93], [3.25, 5.37, 7.33]], "Co": [[4.86, 1.0, 6.17], [9.05, 5.19, 9.48], [7.89, 8.69, 7.21], [3.73, 8.34, 5.43], [6.58, 8.63, 9.77], [2.45, 4.5, 5.62], [4.3, 4.54, 4.09], [1.15, 6.78, 2.36], [7.88, 4.97, 7.09], [6.55, 4.95, 5.01], [5.64, 0.25, 1.37], [2.37, 0.14, 1.06], [2.8, 6.46, 4.09], [6.42, 0.43, 8.23], [8.98, 8.59, 9.34], [6.98, 4.32, 9.26], [6.97, 7.25, 4.02], [0.1, 1.31, 5.57], [8.86, 1.18, 2.59], [7.92, 0.56, 0.43], [5.09, 2.72, 2.33], [8.54, 9.29, 4.54], [0.9, 8.32, 4.34], [0.23, 8.95, 1.87], [2.72, 2.6, 1.27], [0.69, 6.87, 9.82], [2.38, 2.23, 6.61], [1.4, 1.34, 3.07], [2.01, 3.95, 3.18], [4.31, 1.66, 8.3], [8.36, 5.58, 3.28], [2.05, 1.55, 8.94], [1.36, 5.32, 8.11], [4.04, 6.39, 2.15], [0.05, 4.74, 1.83], [4.77, 4.54, 0.47], [3.12, 3.74, 8.67], [5.23, 5.52, 8.02], [6.7, 6.83, 6.4], [0.34, 3.85, 6.2], [2.65, 7.69, 0.64], [1.4, 9.15, 8.93], [3.81, 0.79, 2.71], [4.41, 6.18, 5.9], [6.05, 5.07, 2.62], [6.43, 0.77, 3.66], [9.23, 0.75, 8.04], [8.94, 6.99, 5.35], [5.13, 8.51, 3.22], [5.99, 2.23, 0.01], [7.19, 6.66, 8.89], [1.72, 6.82, 6.11], [9.06, 3.21, 8.14], [2.72, 8.6, 2.94], [0.32, 1.11, 0.56], [2.31, 0.33, 5.05], [5.27, 8.28, 7.56], [0.66, 5.56, 4.36], [6.33, 7.03, 1.59], [8.45, 2.93, 0.79], [9.21, 6.75, 7.66], [5.86, 2.67, 4.89], [3.54, 2.35, 4.42], [3.06, 9.71, 7.28], [7.46, 3.2, 3.26], [7.41, 0.89, 6.13], [6.12, 8.94, 5.44], [4.09, 9.37, 9.43], [0.34, 8.85, 6.6], [8.08, 3.09, 5.71], [9.71, 3.21, 3.86], [8.65, 6.93, 1.27], [3.11, 7.36, 8.0], [4.82, 7.01, 9.74]], "Ni": [[2.35, 5.13, 0.91], [0.87, 3.47, 9.86], [7.64, 8.91, 2.3], [6.57, 2.74, 7.46], [4.47, 3.68, 6.55]]}}, "density": {"method": "The volume that VASP's r²SCAN gave after the learned potential's quench.", "known_error": "Against 31 measured amorphous metals it was 3% high on average, and its root-mean-square error in a change was 9%.", "g_per_cm3": 8.37}}